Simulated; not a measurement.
{"formula": "Sr5Bi3O", "space_group": "I4/mcm", "property": "Bader charges", "method": {"name": "r²SCAN+rVV10, with Bader's analysis of the density", "program": "our DFT code", "known_error": "In our tests on over 100 crystals, our DFT code's and VASP's mean charges of an element differed by 0.01 e in the median, and by about 0.3 e at most, in perchlorates, where our DFT code's match a calculation with all the electrons."}, "notes": ["Sites are numbered by element in the order of the structure's list, and are given only where an element's atoms differ by 0.05 e or more.", "A Bader charge is not an oxidation state: in a salt it's usually smaller, and in an alloy it also counts how the atoms share the space.", "Our own script averages the atoms' charges, and gives any maximum of the density on a bond between two like atoms of a non-metal or metalloid to those atoms.", "The values leave out spin–orbit coupling.", "The remaining notes are on the crystal's structure and ground state.", "Without spin–orbit coupling, the gap in r²SCAN+rVV10 of a compound of Pb, Bi or Po can be far wider than the real one, as it is in PbTe and Bi₂Te₃.", "r²SCAN+rVV10 can choose the wrong magnetic order, or give one to a crystal that really has none."], "caution": "Some of these results are doubtful; see the notes after them.", "values": {"mean_charges_e": null}, "structure": {"cell": {"a": 8.822, "c": 15.297}, "sites": [["Sr", "4c", 0, 0, 0], ["Sr", "16l", 0.1475, 0.6475, 0.1532], ["Bi", "4a", 0, 0, 0.25], ["Bi", "8h", 0.3558, 0.8558, 0], ["O", "4b", 0, 0.5, 0.25]], "relaxed_in": "r²SCAN+rVV10", "starting_structure": "a calculated one from the Alexandria database"}, "ground_state": {"method": "r²SCAN+rVV10", "program": "our DFT code", "energy_above_hull_meV_per_atom": 16, "magnetic_order": "antiferromagnetic"}, "notes_on_the_results": {"notes": ["A run for this analysis departs from the ground state's: a moment differs by 0.20 μB. So one of the two isn't converged, or they are in different states. For that reason its figures, which follow, don't count as the crystal's values.", "Bader charges, in e, as each element's mean: Sr +1.39, Bi −1.81 and O −1.53.", "Where an element's atoms differ, their charges by site are: Sr1 +1.34, Sr2 +1.41, Bi1 −2.04 and Bi2 −1.70.", "The atoms' regions have mean volumes, in Å³, of: Sr 21.6, Bi 56.7 and O 19.2.", "The remaining notes are on the crystal's structure and ground state.", "The moments vanish in a run with spin–orbit coupling, so the magnetic order that is given may exist only without it."]}, "run_times": {"this_property": ["Our DFT code, r²SCAN+rVV10 single point with Bader charges, 2 runs (36 atoms, 72 k-points, spin-polarised): 5.2 to 9.0 min each on 16 vCPUs (AMD EPYC)."]}}